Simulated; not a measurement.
{"formula": "Rb4Sb2S5", "space_group": "Cm", "property": "Mössbauer parameters", "of": {"nucleus": "121Sb"}, "method": {"name": "r²SCAN+rVV10", "program": "dft", "known_error": "In our tests its isomer shifts missed 16 measured ones by 0.5 mm/s on average, and its quadrupole couplings missed 83 measured ones of various elements, three of them Sb's, by 10% in the median."}, "notes": ["The parameters are for atoms at rest. Velocities are for the γ ray of 37.13 keV. The coupling is eQVzz, for the ground level's tabulated quadrupole moment Q of −543 mb (Stone, IAEA, INDC(NDS)-0833, 2021). A site's number counts its element's sites in the structure's order.", "The isomer shift is against InSb, from the density at the nucleus by a straight line that is fitted to the measured shifts of 16 sites. In our tests that line put InSb itself at +0.47 mm/s, and not at zero. How well it ranks similar crystals hasn't been tested.", "Spin–orbit coupling is left out, which can move the gradients at and beside Sb. In our tests it moved some heavy elements' by next to nothing, and Bi's in Bi₂Se₃ by over half.", "The remaining notes are on the crystal's structure and ground state.", "The gap in r²SCAN+rVV10 is typically 20 to 30% too narrow, by our tests."], "structure": {"cell": {"a": 10.532, "b": 7.873, "c": 9.321, "beta": 106.07}, "sites": [["Rb", "2a", 0, 0, 0], ["Rb", "2a", 0.0899, 0, 0.5695], ["Rb", "2a", 0.3407, 0, 0.3554], ["Rb", "2a", 0.6614, 0, 0.6332], ["Sb", "2a", 0.4264, 0, 0.8785], ["Sb", "2a", 0.7122, 0, 0.2592], ["S", "2a", 0.6732, 0, 0.9842], ["S", "4b", 0.0782, 0.2651, 0.2904], ["S", "4b", 0.4069, 0.2281, 0.7034]], "relaxed_in": "r²SCAN+rVV10", "starting_structure": "a calculated one from the Alexandria database"}, "values": {"sites": {"Sb1": {"isomer_shift_mm_per_s": -2.29, "quadrupole_coupling_mm_per_s": 13.08, "Vzz_1e21_V_per_m2": -29.8, "asymmetry": 0.49, "Vzz_axis": "at 55° to its shortest bond (to S)"}, "Sb2": {"isomer_shift_mm_per_s": -1.93, "quadrupole_coupling_mm_per_s": 12.86, "Vzz_1e21_V_per_m2": -29.3, "asymmetry": 0.54, "Vzz_axis": "at 57° to its shortest bond (to S)"}}, "mean_isomer_shift_mm_per_s": -2.11}, "ground_state": {"method": "r²SCAN+rVV10", "program": "dft", "energy_above_hull_meV_per_atom": 31, "magnetic_order": "none"}, "notes_on_the_results": {"notes": ["By Löwdin's projections, Sb1's valence shell holds 1.71 s and 2.63 p electrons, of which the p orbital along the axis of Vzz holds 1.11 electrons, and the two across it 0.76 each on average; Sb2's valence shell holds 1.69 s and 2.66 p electrons, of which the p orbital along the axis of Vzz holds 1.12 electrons, and the two across it 0.77 each on average. These counts move charge from anions to cations, so they compare only between sites with like neighbours, and to about 0.03 electron. In our tests such counts followed large changes of a gradient, but not always those of about 10%. In a few test crystals an s electron was worth about −19 mm/s of shift, and a p electron +1."]}, "run_times": {"this_property": ["r²SCAN+rVV10 single point with electric field gradients (11 atoms, 128 k-points): 17 s on 16 vCPUs (Intel Xeon).", "r²SCAN+rVV10 single point (11 atoms, 128 k-points): 11 s on 16 vCPUs (AMD EPYC).", "Together these used 7.5 vCPU-minutes."]}}